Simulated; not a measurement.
{"formula": "Ba2Pd6P3", "space_group": "P-62m", "property": "electric field gradients and quadrupole couplings", "method": {"name": "r²SCAN", "program": "dft", "known_error": "In our tests on 74 crystals, 83 quadrupole couplings of various elements lay typically 10% from the measured ones, and within 25% four times in five, though small ones can be far off."}, "notes": ["The gradients are for atoms at rest. Vzz is the tensor's principal value of largest size. A coupling is the size of eQVzz/h, for the isotope's tabulated quadrupole moment Q (Stone, IAEA, INDC(NDS)-0833, 2021). A site's number counts its element's sites in the structure's order."], "caution": "Some of these results are doubtful; see the notes after them.", "values": {"sites": {"Ba": {"Vzz_1e21_V_per_m2": 1.12, "asymmetry": 0.0, "Vzz_axis": "along c", "isotope": "137Ba", "quadrupole_coupling_size_MHz": 6.38, "highest_NQR_line_MHz": 3.19}, "Pd1": {"Vzz_1e21_V_per_m2": null}, "Pd2": {"Vzz_1e21_V_per_m2": null}, "P": {"Vzz_1e21_V_per_m2": -2.85, "asymmetry": 0.15}}}, "structure": {"cell": {"a": 7.581, "c": 4.37}, "sites": [["Ba", "2c", "1/3", "2/3", 0], ["Pd", "3f", 0.2057, 0, 0], ["Pd", "3g", 0.719, 0, 0.5], ["P", "3g", 0.3425, 0, 0.5]], "relaxed_in": "r²SCAN", "starting_structure": "a calculated one from the Alexandria database"}, "ground_state": {"method": "r²SCAN", "program": "dft", "energy_above_hull_meV_per_atom": 80, "magnetic_order": "none"}, "notes_on_the_results": {"notes": ["In 10²¹ V/m², Vzz comes out as +7.1 (asymmetry 0.56) at Pd1 and +0.52 (asymmetry 0.45) at Pd2. That isn't given as a value, since it's what is left of large parts that cancel, on which our codes have disagreed.", "At P, a coarser mesh of k-points may change the gradient by up to a quarter, or by 0.04 × 10²¹ V/m² where it is small."]}, "run_times": {"this_property": ["r²SCAN single point with electric field gradients (11 atoms, 1,215 k-points): 12 s on 16 vCPUs (AMD EPYC).", "r²SCAN single point with electric field gradients (11 atoms, 539 k-points): 25 s on 4 vCPUs (AMD EPYC).", "Together these used 4.9 vCPU-minutes."]}}